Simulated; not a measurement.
{"formula": "Cd2Sn2SbAs3", "space_group": "C2", "property": "lattice thermal conductivity", "of": {"temperature_K": 600}, "method": {"name": "the phonons' Boltzmann equation with three-phonon, four-phonon and isotope scattering but none by electrons, and wave-like tunnelling between branches, on forces from r²SCAN+rVV10", "program": "The DFT code, phono3py 4.13 and FourPhonon 1.3, with our own scripts for the force constants", "known_error": "In our test of r²SCAN near 300 K on 44 crystals that are bonded in three dimensions, it lay typically 13% above single crystals' measured values and 50% above polycrystals', and one in ten was off by a factor of 2. None of those was a metal or a magnet, or held hydrogen."}, "notes": ["Sb and As are ordered here on sites with like surroundings, over which a real sample may mix them at random. The conductivity is the ordered model's. Scattering by disorder is left out, so the disordered alloy's may be several times lower, above all where it mixes unlike masses.", "The conductivity is a mean over directions, for the perfect lattice as it is at 0 K, whether or not that survives to this temperature.", "The force constants were fitted to the forces in 178 randomly displaced supercells, without the long-range forces of Born charges, which need a gap.", "The strongest bonds set the cubic forces' share, which says little of a loosely held atom.", "The carriers' medians are weighted by the heat that each mode carries, and that of the free path needn't be the product of the other two. These medians follow whichever modes still carry the heat, so more scattering can raise them.", "Branches are counted from the lowest at each wavevector.", "The phonons' mesh has 1,210 wavevectors, and a listed mode's share of the heat is that of all its equivalent wavevectors together. The modes nearest Γ also stand for the longer waves that the mesh misses, so their shares, and those of the lowest frequencies, depend on the mesh. The four-phonon rates are sampled at random, so the lifetime and share of a mode that is scattered mostly that way can be far off.", "Tunnelling between branches is in the conductivity, and is left out of the shares of the heat and of the medians.", "The grains' walls are taken to scatter every phonon. The values by axis within one grain have the bulk crystal's tunnelling.", "An element's sites are numbered in the order in which the structure lists them.", "The heat capacity and the diffusivity too are the vibrations' alone.", "The supercells' electrons are smeared by 0.2 eV, which weakens any anomaly that comes from the Fermi surface.", "Wavevectors q are in the reciprocal axes of the conventional cell.", "The values leave out spin–orbit coupling."], "caution": "The crystal's structure or ground state is in some doubt; see the notes after the results.", "structure": {"cell": {"a": 13.642, "b": 6.202, "c": 6.239, "beta": 116.67}, "sites": [["Cd", "4c", 0.1316, 0, 0.8689], ["Sn", "4c", 0.1278, 0.4765, 0.3875], ["Sb", "2a", 0, 0.7406, 0], ["As", "2b", 0, 0.2362, 0.5], ["As", "4c", 0.2498, 0.7349, 0.7432]], "relaxed_in": "r²SCAN+rVV10", "starting_structure": "a calculated one from the Open Quantum Materials Database"}, "values": {"conductivity_W_per_m_K": 2.3, "conductivity_by_axis_W_per_m_K": {"a": 2.3, "b": 2.2, "c": 2.5}, "isotopically_pure_conductivity_W_per_m_K": 2.3, "conductivity_in_100_nm_grains_W_per_m_K": 1.4, "conductivity_by_axis_within_one_100_nm_grain_W_per_m_K": {"a": 1.3, "b": 1.4, "c": 1.4}, "frequency_below_which_heat_is_carried_in_100_nm_grains_cm-1": {"50%": 36, "90%": 101}, "percent_of_heat_by_the_lowest_three_branches_in_100_nm_grains": 57, "lattice_thermal_diffusivity_mm2_per_s": 1.7, "isochoric_heat_capacity_MJ_per_m3_K": 1.39, "heat_carriers": {"median_free_path_nm": 73, "median_speed_km_per_s": 2.0, "median_lifetime_ps": 33, "percent_of_heat_capacity_that_carries_half_the_heat": 0.51}, "frequency_below_which_heat_is_carried_cm-1": {"50%": 25, "90%": 84}, "percent_of_heat_by_frequency_cm-1": {"0 to 20": 34, "20 to 40": 39, "40 to 60": 11, "60 to 80": 6, "80 to 100": 4, "100 to 120": 4, "over 120": 2}, "percent_of_heat_by_branch": {"1": 29, "2": 29, "3": 16, "4": 2, "5": 3, "6": 4, "7 to 24": 18}, "modes_that_carry_the_most_heat": [{"branch": 3, "at": "q = (0, 0, 1/11)", "equivalent_wavevectors": 2, "frequency_cm-1": 21, "speed_km_per_s": 3.8, "lifetime_ps": 87, "percent_of_heat": 3.1}, {"branch": 3, "at": "q = (0, 1/11, 0)", "equivalent_wavevectors": 2, "frequency_cm-1": 17, "speed_km_per_s": 3.5, "lifetime_ps": 90, "percent_of_heat": 2.6}, {"branch": 3, "at": "q = (1/5, 0, 0)", "equivalent_wavevectors": 2, "frequency_cm-1": 19, "speed_km_per_s": 3.5, "lifetime_ps": 85, "percent_of_heat": 2.6}, {"branch": 1, "at": "q = (0, 0, 1/11)", "equivalent_wavevectors": 2, "frequency_cm-1": 10, "speed_km_per_s": 2.2, "lifetime_ps": 170, "percent_of_heat": 2.1}, {"branch": 3, "at": "q = (1/5, 0, −1/11)", "equivalent_wavevectors": 2, "frequency_cm-1": 22, "speed_km_per_s": 3.8, "lifetime_ps": 56, "percent_of_heat": 2.0}, {"branch": 2, "at": "q = (0, 1/11, 1/11)", "equivalent_wavevectors": 4, "frequency_cm-1": 15, "speed_km_per_s": 2.2, "lifetime_ps": 96, "percent_of_heat": 1.9}, {"branch": 2, "at": "q = (1/5, 0, 0)", "equivalent_wavevectors": 2, "frequency_cm-1": 12, "speed_km_per_s": 2.2, "lifetime_ps": 170, "percent_of_heat": 1.9}, {"branch": 2, "at": "q = (0, 1/11, 0)", "equivalent_wavevectors": 2, "frequency_cm-1": 11, "speed_km_per_s": 2.2, "lifetime_ps": 160, "percent_of_heat": 1.8}], "heat_capacity_weighted_anharmonic_linewidth_percent_of_frequency": 3.7, "cubic_forces_at_classical_thermal_displacements_percent_of_harmonic": 27, "four_phonon_percent_of_heat_carrying_phonons_scattering": 29, "tunnelling_percent_of_conductivity": 5}, "ground_state": {"method": "r²SCAN+rVV10", "program": "dft", "energy_above_hull_meV_per_atom": 11, "magnetic_order": "none"}, "notes_on_the_results": {"notes": ["In r²SCAN+rVV10 the crystal has no gap, or one of under 0.1 eV. Heat that electrons carry, which is most of a good metal's, is left out, and so is their scattering of phonons. In our test, InAs, InSb and black phosphorus, whose calculated gaps are under 0.1 eV, came within 13% of their measured conductivities. Cu, TiC and θ-TaN came within 15% of the lattice's part in published calculations that have that scattering, but W was 4 times as high. Al was about 2 to 3.5 times as high as published even without it. TiN, HfN, TaC and NbC, which were checked for their high values, were 4 to 9 times as high as published lattice parts.", "The conductivity would be 50% higher without four-phonon scattering, and 1% lower in the relaxation-time approximation.", "Our own correction for the longest sound waves, which phono3py's mesh samples poorly, gives 15% of the conductivity.", "Tunnelling isn't calculated again for the mean values without four-phonon scattering, with one isotope of each element and in grains, but is held at 0.11 W/(m K).", "By the fitted force constants, the lowest optical mode at Γ is 38 cm⁻¹, with 55% of its kinetic energy on Cd, 23% on As (18% on As2), 11% on Sn and 11% on Sb; and the lowest mode of the waves that double the cell, at q = (1/2, 1/2, 1/2), is 33 cm⁻¹, with 46% of its kinetic energy on Cd, 25% on Sb, 15% on As and 13% on Sn. Under 40 cm⁻¹ the fit can be off by tens of cm⁻¹, and can hide a weak instability.", "A separate calculation of its harmonic spectrum, by frozen waves, found no imaginary mode at its own wavevectors.", "The remaining notes are on the crystal's structure and ground state.", "The ground state's bands, in r²SCAN+rVV10, touch or overlap only slightly, and that functional can close a real gap."]}, "run_times": {"this_property": ["Drawing of randomly displaced supercells: 1 s on 4 vCPUs (AMD EPYC).", "r²SCAN+rVV10 single point, 182 runs: from 16 s (32 atoms, 16 k-points) to 2.0 min (40 atoms, 60 k-points) on 16 vCPUs, summing to 1.7 h.", "phono3py and FourPhonon, phonon Boltzmann transport with three-phonon scattering and randomly sampled four-phonon processes, after a fit of force constants to given forces (8 atoms, 1,210 three-phonon q-points): 6.0 min on 16 vCPUs (AMD EPYC).", "Together these used 29 vCPU-hours."]}}